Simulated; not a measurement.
{"formula": "KOsOF4", "space_group": "C2/m", "property": "band gap and magnetic moments under pressure", "method": {"name": "r²SCAN, from cells of slightly less and more volume with the shape and atoms relaxed, at 0 K", "program": "dft", "known_error": "In our tests of r²SCAN on nine mostly stiff crystals without moments, the gap's dE/d ln V was on average 1.0 eV from the measured one and its dE/dP 7 meV per GPa, though a soft crystal's error per GPa can be many times that, and those tests say nothing of a magnet's slopes."}, "notes": ["The slopes leave out spin–orbit coupling, which can change them.", "The remaining notes are on the crystal's structure and ground state.", "With spin–orbit coupling a gap in r²SCAN is usually too narrow, so it needn't be nearer the real one than the gap without.", "The magnetic orders were compared without spin–orbit coupling, which is strong on Os, and can change which is lowest.", "r²SCAN can choose the wrong magnetic order, or give one to a crystal that really has none."], "caution": "Some of these results are doubtful; see the notes after them.", "structure": {"cell": {"a": 9.191, "b": 3.721, "c": 6.397, "beta": 114.44}, "sites": [["K", "2a", 0, 0, 0], ["Os", "2d", 0, 0.5, 0.5], ["O", "2c", 0, 0, 0.5], ["F", "4i", 0.3305, 0, 0.1965], ["F", "4i", 0.3642, 0, 0.6612]], "relaxed_in": "r²SCAN", "starting_structure": "a guess, made by putting other elements into another crystal's structure, and relaxing or resizing it with learned potentials"}, "values": {"gap_slope_with_pressure_meV_per_GPa": -37.2, "gap_slope_with_log_volume_eV": 0.88, "least_direct_gap_slope_with_log_volume_eV": 0.44, "log_moment_slope_with_log_volume": 0.08, "hydrostatic_bulk_modulus_GPa": 23.7}, "ground_state": {"method": "r²SCAN", "program": "dft", "energy_above_hull_meV_per_atom": 0, "band_gap_eV": 1.18, "band_gap_with_spin_orbit_eV": 0.95, "magnetic_order": "antiferromagnetic"}, "notes_on_the_results": {"notes": ["With 2% less and more volume (steps of 0.02 in ln V), and the shape and atoms relaxed, in the same magnetic order, the pressure changes by +0.52 and −0.42 GPa, which is a bulk modulus of 23.7 GPa. Each 1% of volume changes a by 0.65%, b by 0.04% and c by 0.59%, and the angles too.", "The r²SCAN gap changes by −18 meV when squeezed and by +17 meV when stretched, so dE/d ln V is 0.88 eV and dE/dP is −37.2 meV per GPa.", "The least direct gap changes by −9 meV when squeezed and by +9 meV when stretched, so its dE/d ln V is 0.44 eV and its dE/dP is −18.7 meV per GPa.", "The integral of the spin density's size, which is 0.32 μB per atom, changes by −0.16% when squeezed and by +0.15% when stretched, so d ln m/d ln V is 0.08.", "A slope of under 1 eV in the volume is within the method's error, so even its sign is unsure.", "The remaining notes are on the crystal's structure and ground state.", "Without a U, the gap in r²SCAN of a compound with moments on an open d shell can be several times too narrow."]}, "run_times": {"this_property": ["r²SCAN relaxation in a fixed cell, 11 runs (14 atoms, 200 k-points, spin-polarised): from 10 s (2 steps) to 29 s (4 steps) on 16 vCPUs, summing to 2.6 min.", "r²SCAN single point with band energies, 3 runs (14 atoms, 200 k-points, bands at 78 k-points, spin-polarised): 9 to 11 s each on 16 vCPUs (AMD EPYC), summing to 30 s.", "Together these used 49 vCPU-minutes."]}}